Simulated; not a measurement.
{"material": "I4/mmm Gd₂BiO₂(101) on Pm-3m ScAl₃(110)", "family": "joints between two conductors", "design": {"substrate": "ScAl3", "film": "Gd2BiO2", "fit": 1}, "method": "One abrupt interface between two stoichiometric slabs in vacuum, at 0 K, with the film strained to the substrate. Each crystal was relaxed beforehand in r²SCAN+rVV10 in VASP. The learned potential PET-MAD ranked its faces and endings, and with D3 chose the arrangement, and but for a ferromagnet set the film's thinning and inner displacements and each slab's far face, which DFT holds as they are. r²SCAN+rVV10 in our DFT code (PAW, 480 eV, dipole correction) relaxed up to 6 Å on each side of the interface, and the same atoms of each slab alone, for up to three pairs of endings. The values are those of the pair with the highest work of separation less what its two cuts cost in the potential.", "check_against_measurements": {"summary": "The works were compared with published values for 30 pairs. The 6 pairs of solid elements, whose values rest on estimated surface energies, were 0.27 J/m² off (root mean square), but the 24 of a metal on a carbide, nitride or boride, mostly measured as liquid drops and then raised by 28% (the median by which the solid metals' calculated surface energies exceed their liquids' measured surface tensions), were 1.3 J/m² too high on average, and their differences hardly beat predicting none (1.15 against 1.26 J/m²). The work functions of 41 faces, nearly all of elements, were 0.31 eV off, and 0.11 eV too low on average. Works between other compounds, and the distance, are unchecked. About a fifth of the library was added after this comparison: most of its magnets, ordered alloys and semimetals, every crystal of over 24 atoms, and those with Pr, Nd or a noble gas.", "properties": {"work of separation": {"bar": "missed, with an error in a change of 1.18 J/m², against a bar of 0.45 and 1.44 for predicting no change", "least_change_taken_as_resolved": "1.45 J/m²"}, "contact potential": {"bar": "missed, with an error in a change of 0.41 eV, against a bar of 0.30 and 0.82 for predicting no change", "least_change_taken_as_resolved": "0.45 eV"}}}, "known_limit": "Where our DFT code holds a lanthanide's 4f shell in the core, it uses pslibrary's PAW files with an added f projector. That projector was set by agreement with VASP, so a repeat in VASP isn't wholly independent. Where a line on other endings gives only their values, their warnings weren't printed. Such an ending may have a field, charge in its bands, next to no gap or rearranged atoms, as about half of those in a test of junctions did.", "warnings": ["The 4f electrons of Gd are held in the core, as for a trivalent atom.", "Nothing tests whether the two crystals would react, or whether this interface could be grown. Other faces, endings or oxygen contents can give very different values."], "caution": "Some of these results are doubtful; see the notes after them.", "substrate": {"formula": "ScAl3", "space_group": "Pm-3m", "lattice_lengths_A": [4.079, 4.079, 4.079], "face": "(110)", "cells_in_the_ending": 1, "outer_planes_before_relaxing": "ScAl, Al₂ at 1.4 Å, ScAl at 2.9 Å", "bare_work_function_eV": 3.59}, "film": {"formula": "Gd2BiO2", "space_group": "I4/mmm", "lattice_lengths_A": [3.882, 3.882, 13.511], "face": "(101)", "cells_in_the_ending": 1, "outer_planes_before_relaxing": "Bi, O at 0.9 Å, Gd at 1.2 Å, Gd at 2.5 Å", "bare_work_function_eV": 4.05}, "fit": "5 cells of Gd₂BiO₂(101) on 6 of ScAl₃(110), with [15-1] along [2-21], in 141.2 Å² and 196 atoms; the film is strained by +3.0% and +0.5% in the plane and −1.0% along its normal", "values": {"work_of_separation_J_per_m2": 1.41, "shortest_distance_across_A": 1.87, "contact_potential_eV": 0.46}, "standard_errors": {}, "definitions": {"work_of_separation_J_per_m2": "The energy to part the interface into two relaxed slabs, with the film still strained.", "shortest_distance_across_A": "The shortest distance between an atom of the substrate and one of the film.", "contact_potential_eV": "The film's work function less the substrate's, on the bare faces that join."}, "search": ["the learned potential PET-MAD, with D3's dispersion, relaxed 96 placings of 6 pairs of endings, and has a work of separation of 1.59 J/m² for this one", "ScAl₃ ends, before relaxing and in one cell of its face, in ScAl, Al₂ at 1.4 Å, ScAl at 2.9 Å", "Gd₂BiO₂ ends, before relaxing and in one cell of its face, in Bi, O at 0.9 Å, Gd at 1.2 Å, Gd at 2.5 Å", "the potential has no spin, and was given Y in place of Gd"], "other_endings": ["in the same DFT with Gd₂BiO₂ ending in Gd, O at 0.3 Å, Bi at 1.2 Å, O at 2.2 Å, which ranks 0.21 J/m² behind: contact potential −0.81 eV and work of separation 1.29 J/m²", "in the same DFT with Gd₂BiO₂ ending in O, Gd at 0.3 Å, Gd at 1.6 Å, O at 1.9 Å, which ranks 0.28 J/m² behind: contact potential −1.20 eV and work of separation 1.12 J/m²"], "bonding": "shortest distance across 1.87 Å (O–Al, the film's atom first); contacts within 1.17 times their covalent radii and 0.7 Å of both atoms' shortest: O–Al 0.7 per nm² at 1.87 Å, O–Sc 2.8 per nm² at 2.07–2.20 Å, Bi–Al 2.8 per nm² at 2.71–2.97 Å, Bi–Sc 2.1 per nm² at 2.86–2.99 Å, Gd–Al 0.7 per nm² at 3.06 Å, Gd–Sc 0.7 per nm² at 3.53 Å", "structure": {"cell_A": [[4.079, 11.538, 0.0], [-12.238, 0.0, 0.0], [0.0, 0.0, 38.4]], "symbols": "Al Al Sc Al Al Al Sc Al Al Al Sc Al Al Al Sc Al Al Al Sc Al Al Al Sc Al Al Al Sc Al Al Al Sc Al Al Al Sc Al Al Al Sc Al Al Al Sc Al Al Al Sc Al Al Al Sc Al Al Al Sc Al Al Al Sc Al Al Al Sc Al Al Al Sc Al Al Al Sc Al Al Al Sc Al Al Al Sc Al Al Al Sc Al Al Al Sc Al Al Al Sc Al Al Al Sc Al O Gd Gd O Bi O Gd Gd O Bi O Gd Gd O Bi O Gd Gd O Bi O Gd Gd O Bi O Gd Gd O Bi O Gd Gd O Bi O Gd Gd O Bi O Gd Gd O Bi O Gd Gd O Bi O Gd Gd O Bi O Gd Gd O Bi O Gd Gd O Bi O Gd Gd O Bi O Gd Gd O Bi O Gd Gd O Bi O Gd Gd O Bi O Gd Gd O Bi O Gd Gd O Bi O Gd Gd O Bi", "substrate_atoms": 96, "positions_from_the_learned_potential_A": [[-6.12, 1.38, 6.65], [-6.12, 4.39, 6.65], [-8.16, 2.88, 8.08], [-4.08, 11.54, 7.85], [-6.12, 4.34, 9.46], [-6.12, 1.43, 9.47], [-8.16, 0.0, 10.92], [-8.16, 2.88, 10.93], [-6.13, 1.43, 12.39], [-6.13, 4.32, 12.38], [-8.16, 2.89, 13.86], [-4.08, 11.53, 13.82], [-6.13, 4.25, 15.29], [-6.11, 1.38, 15.24], [-8.14, 0.07, 16.79], [-8.02, 2.92, 16.9], [-6.12, 7.14, 6.65], [-6.12, 10.16, 6.65], [-8.16, 8.65, 8.08], [-8.16, 5.77, 7.85], [-6.12, 10.11, 9.46], [-6.12, 7.2, 9.47], [-8.16, 5.77, 10.92], [-8.16, 8.65, 10.93], [-6.11, 7.2, 12.34], [-6.11, 10.12, 12.38], [-8.14, 8.65, 13.76], [-8.16, 5.76, 13.78], [-6.07, 10.09, 15.27], [-6.12, 7.2, 15.14], [-8.07, 5.84, 16.6], [-8.23, 8.76, 16.6], [-2.04, 1.38, 6.65], [-2.04, 4.39, 6.65], [-4.08, 2.88, 8.08], [-0.0, 11.54, 7.85], [-2.04, 4.34, 9.46], [-2.04, 1.43, 9.47], [-4.08, 0.0, 10.92], [-4.08, 2.88, 10.93], [-2.03, 1.42, 12.4], [-2.04, 4.34, 12.4], [-4.07, 2.87, 13.78], [-0.0, 11.53, 13.81], [-2.05, 4.33, 15.36], [-2.0, 1.42, 15.3], [-0.1, 11.45, 16.72], [-4.1, 2.72, 16.62], [-2.04, 7.14, 6.65], [-2.04, 10.16, 6.65], [-4.08, 8.65, 8.08], [-4.08, 5.77, 7.85], [-2.04, 10.11, 9.46], [-2.04, 7.2, 9.47], [-4.08, 5.77, 10.92], [-4.08, 8.65, 10.93], [-2.05, 7.18, 12.4], [-2.05, 10.1, 12.37], [-4.09, 8.64, 13.78], [-4.08, 5.74, 13.83], [-2.08, 10.07, 15.21], [-2.11, 7.15, 15.33], [-4.29, 5.58, 16.81], [-4.14, 8.52, 16.65], [-10.2, 1.38, 6.65], [-10.2, 4.39, 6.65], [-0.0, 2.88, 8.08], [4.07, 11.54, 7.85], [-10.2, 4.34, 9.46], [-10.2, 1.43, 9.47], [-0.0, 0.0, 10.92], [-0.0, 2.88, 10.93], [-10.18, 1.44, 12.39], [-10.2, 4.34, 12.38], [0.01, 2.89, 13.79], [-12.21, 0.0, 13.85], [-10.2, 4.46, 15.26], [-10.13, 1.48, 15.3], [-11.98, 0.08, 16.82], [0.22, 2.99, 16.56], [2.04, 7.14, 6.65], [2.04, 10.16, 6.65], [-0.0, 8.65, 8.08], [-0.0, 5.77, 7.85], [2.04, 10.11, 9.46], [2.04, 7.2, 9.47], [-0.0, 5.77, 10.92], [-0.0, 8.65, 10.93], [2.03, 7.2, 12.4], [2.05, 10.12, 12.39], [-0.01, 8.66, 13.74], [-0.03, 5.78, 13.88], [2.07, 10.18, 15.32], [2.02, 7.23, 15.3], [-0.17, 5.9, 17.05], [0.01, 8.65, 16.47], [-2.73, 8.93, 31.75], [-0.59, 9.36, 31.31], [-10.21, 5.64, 30.19], [0.96, 3.7, 29.91], [-1.18, 6.7, 29.31], [-9.92, 5.24, 28.08], [-1.18, 10.2, 27.68], [1.31, 6.65, 26.63], [0.27, 4.69, 26.31], [-1.9, 7.77, 25.39], [1.64, 6.24, 24.46], [0.61, 4.28, 24.14], [0.68, 7.58, 23.02], [-0.41, 5.61, 22.72], [-2.43, 8.82, 21.85], [1.02, 7.01, 20.91], [-0.09, 5.1, 20.63], [0.16, 8.43, 19.48], [-0.89, 6.4, 18.93], [-2.56, 9.8, 18.59], [0.53, 11.23, 31.75], [-1.4, 0.13, 31.31], [-6.94, 7.95, 30.19], [-8.02, 6.01, 29.91], [2.08, 9.0, 29.31], [-6.66, 7.55, 28.08], [-2.0, 0.97, 27.68], [-7.67, 8.95, 26.63], [-8.7, 7.0, 26.31], [1.36, 10.08, 25.39], [-7.34, 8.55, 24.46], [-8.37, 6.59, 24.14], [-8.25, 9.91, 23.03], [-9.32, 7.91, 22.69], [0.86, 10.8, 22.34], [-7.92, 9.43, 20.88], [-9.0, 7.4, 20.6], [3.12, 10.65, 19.57], [2.25, 8.74, 19.24], [-3.97, 0.24, 19.56], [-0.29, 2.0, 31.75], [-10.38, 2.44, 31.31], [-3.68, 10.26, 30.19], [-4.75, 8.32, 29.91], [-6.89, 11.31, 29.31], [-3.39, 9.86, 28.08], [-10.97, 3.28, 27.68], [-4.4, 11.26, 26.63], [-5.44, 9.3, 26.31], [-11.69, 0.85, 25.39], [-4.07, 10.85, 24.46], [-5.11, 8.9, 24.14], [-9.12, 0.71, 23.0], [-6.03, 10.26, 22.64], [-0.23, 1.77, 21.75], [-9.01, 0.4, 20.74], [-5.82, 9.92, 20.47], [-10.22, 1.63, 19.36], [-7.01, 11.24, 18.81], [-1.37, 2.17, 18.58], [-6.0, 6.62, 31.75], [-3.85, 7.05, 31.31], [-1.23, 3.34, 30.19], [-2.31, 1.4, 29.91], [-4.45, 4.39, 29.31], [-0.94, 2.94, 28.08], [-4.45, 7.89, 27.68], [-1.96, 4.34, 26.63], [-2.99, 2.38, 26.31], [-5.17, 5.46, 25.39], [-1.62, 3.93, 24.46], [-2.66, 1.97, 24.14], [-2.62, 5.34, 23.08], [-3.7, 3.33, 22.62], [-5.76, 6.52, 21.85], [-2.32, 5.04, 20.88], [-3.58, 3.3, 20.43], [-3.06, 6.63, 19.57], [-4.31, 4.91, 18.87], [-6.33, 7.56, 18.37], [-9.26, 4.31, 31.75], [-7.11, 4.75, 31.31], [-4.5, 1.03, 30.19], [-1.49, 10.63, 29.91], [-7.71, 2.08, 29.31], [-4.21, 0.63, 28.08], [-7.71, 5.59, 27.68], [-5.22, 2.03, 26.63], [-6.25, 0.07, 26.31], [-8.43, 3.15, 25.39], [-4.89, 1.62, 24.46], [-1.84, 11.2, 24.14], [-5.89, 3.03, 23.02], [-6.89, 1.04, 22.54], [-9.08, 4.06, 21.74], [-5.79, 2.94, 20.65], [-6.92, 1.03, 20.32], [-6.48, 4.6, 19.44], [-8.13, 1.65, 18.3], [-9.86, 4.69, 18.56]], "relaxed_positions_A": [[-6.12, 1.38, 6.65], [-6.12, 4.39, 6.65], [-8.16, 2.88, 8.08], [-4.08, 11.54, 7.85], [-6.12, 4.34, 9.46], [-6.12, 1.43, 9.47], [-8.16, 0.0, 10.92], [-8.16, 2.88, 10.93], [-6.14, 1.42, 12.39], [-6.13, 4.33, 12.39], [-8.17, 2.89, 13.86], [-4.08, 11.53, 13.83], [-6.15, 4.25, 15.31], [-6.13, 1.4, 15.25], [-8.13, 0.06, 16.82], [-8.07, 2.88, 16.89], [-6.12, 7.14, 6.65], [-6.12, 10.16, 6.65], [-8.16, 8.65, 8.08], [-8.16, 5.77, 7.85], [-6.12, 10.11, 9.46], [-6.12, 7.2, 9.47], [-8.16, 5.77, 10.92], [-8.16, 8.65, 10.93], [-6.12, 7.2, 12.36], [-6.12, 10.12, 12.4], [-8.16, 8.66, 13.75], [-8.17, 5.77, 13.8], [-6.09, 10.08, 15.29], [-6.13, 7.2, 15.15], [-8.1, 5.86, 16.63], [-8.21, 8.78, 16.59], [-2.04, 1.38, 6.65], [-2.04, 4.39, 6.65], [-4.08, 2.88, 8.08], [-0.0, 11.54, 7.85], [-2.04, 4.34, 9.46], [-2.04, 1.43, 9.47], [-4.08, 0.0, 10.92], [-4.08, 2.88, 10.93], [-2.03, 1.43, 12.41], [-2.04, 4.34, 12.41], [-4.09, 2.88, 13.78], [-0.0, 11.54, 13.8], [-2.07, 4.32, 15.37], [-2.01, 1.44, 15.31], [-0.08, 11.46, 16.68], [-4.09, 2.72, 16.63], [-2.04, 7.14, 6.65], [-2.04, 10.16, 6.65], [-4.08, 8.65, 8.08], [-4.08, 5.77, 7.85], [-2.04, 10.11, 9.46], [-2.04, 7.2, 9.47], [-4.08, 5.77, 10.92], [-4.08, 8.65, 10.93], [-2.05, 7.18, 12.4], [-2.06, 10.11, 12.38], [-4.09, 8.63, 13.77], [-4.08, 5.74, 13.84], [-2.09, 10.07, 15.22], [-2.11, 7.15, 15.35], [-4.31, 5.55, 16.87], [-4.13, 8.52, 16.63], [-10.2, 1.38, 6.65], [-10.2, 4.39, 6.65], [-0.0, 2.88, 8.08], [4.07, 11.54, 7.85], [-10.2, 4.34, 9.46], [-10.2, 1.43, 9.47], [-0.0, 0.0, 10.92], [-0.0, 2.88, 10.93], [-10.18, 1.44, 12.4], [-10.2, 4.35, 12.39], [0.01, 2.9, 13.79], [-12.21, 0.01, 13.85], [-10.2, 4.46, 15.24], [-10.14, 1.47, 15.31], [-11.97, 0.08, 16.87], [0.21, 3.0, 16.54], [2.04, 7.14, 6.65], [2.04, 10.16, 6.65], [-0.0, 8.65, 8.08], [-0.0, 5.77, 7.85], [2.04, 10.11, 9.46], [2.04, 7.2, 9.47], [-0.0, 5.77, 10.92], [-0.0, 8.65, 10.93], [2.03, 7.2, 12.4], [2.05, 10.12, 12.39], [-0.01, 8.67, 13.74], [-0.04, 5.78, 13.88], [2.07, 10.18, 15.31], [2.02, 7.25, 15.28], [-0.13, 5.9, 17.06], [0.04, 8.66, 16.49], [-2.72, 8.91, 31.9], [-0.57, 9.34, 31.46], [-10.19, 5.63, 30.34], [0.98, 3.69, 30.06], [-1.16, 6.68, 29.46], [-9.9, 5.23, 28.23], [-1.16, 10.18, 27.83], [1.33, 6.63, 26.78], [0.29, 4.67, 26.46], [-1.88, 7.75, 25.54], [1.66, 6.22, 24.61], [0.63, 4.26, 24.29], [0.68, 7.57, 23.14], [-0.38, 5.58, 22.83], [-2.47, 8.79, 21.97], [1.03, 7.01, 21.0], [-0.06, 5.08, 20.69], [0.17, 8.44, 19.54], [-0.83, 6.39, 18.95], [-2.62, 9.76, 18.65], [0.55, 11.22, 31.9], [-1.38, 0.11, 31.46], [-6.92, 7.93, 30.34], [-8.0, 5.99, 30.06], [2.1, 8.99, 29.46], [-6.64, 7.53, 28.23], [-1.98, 0.95, 27.83], [-7.65, 8.93, 26.78], [-8.68, 6.98, 26.46], [1.38, 10.06, 25.54], [-7.32, 8.53, 24.61], [-8.35, 6.57, 24.29], [-8.25, 9.91, 23.14], [-9.31, 7.89, 22.81], [0.83, 10.82, 22.34], [-7.92, 9.42, 20.98], [-8.97, 7.38, 20.68], [3.13, 10.64, 19.61], [2.28, 8.7, 19.28], [-3.94, 0.25, 19.52], [-0.27, 1.98, 31.9], [-10.36, 2.42, 31.46], [-3.66, 10.24, 30.34], [-4.73, 8.3, 30.06], [-6.88, 11.29, 29.46], [-3.37, 9.84, 28.23], [-10.95, 3.26, 27.83], [-4.38, 11.24, 26.78], [-5.42, 9.28, 26.46], [-11.67, 0.83, 25.54], [-4.05, 10.83, 24.61], [-5.09, 8.88, 24.29], [-9.11, 0.71, 23.1], [-6.01, 10.24, 22.75], [-0.17, 1.75, 21.88], [-9.0, 0.4, 20.81], [-5.8, 9.89, 20.54], [-10.2, 1.62, 19.39], [-6.99, 11.21, 18.83], [-1.29, 2.19, 18.65], [-5.98, 6.6, 31.9], [-3.83, 7.03, 31.46], [-1.21, 3.32, 30.34], [-2.29, 1.38, 30.06], [-4.43, 4.37, 29.46], [-0.93, 2.92, 28.23], [-4.43, 7.87, 27.83], [-1.94, 4.32, 26.78], [-2.97, 2.36, 26.46], [-5.15, 5.44, 25.54], [-1.6, 3.91, 24.61], [-2.64, 1.95, 24.29], [-2.61, 5.34, 23.18], [-3.67, 3.32, 22.73], [-5.7, 6.53, 21.9], [-2.29, 5.06, 20.94], [-3.55, 3.28, 20.5], [-3.02, 6.65, 19.57], [-4.3, 4.89, 18.91], [-6.35, 7.56, 18.35], [-9.24, 4.29, 31.9], [-7.09, 4.73, 31.46], [-4.48, 1.01, 30.34], [-1.47, 10.61, 30.06], [-7.69, 2.06, 29.46], [-4.19, 0.61, 28.23], [-7.69, 5.57, 27.83], [-5.2, 2.01, 26.78], [-6.23, 0.05, 26.46], [-8.41, 3.14, 25.54], [-4.87, 1.6, 24.61], [-1.82, 11.18, 24.29], [-5.88, 3.03, 23.12], [-6.88, 1.03, 22.66], [-9.04, 4.05, 21.82], [-5.76, 2.92, 20.74], [-6.89, 0.99, 20.39], [-6.49, 4.57, 19.51], [-8.07, 1.67, 18.32], [-9.85, 4.65, 18.57]], "largest_force_eV_per_A": 0.037}, "notes_on_the_results": {"warnings": ["The interface has rearranged, moving an atom of Bi in Gd₂BiO₂ by 1.4 Å. The work includes that, and another search could end elsewhere."]}, "run_times": ["structure search with the learned potential PET-MAD and D3 (196 atoms): 504 s on 16 vCPUs (Intel Xeon).", "r²SCAN+rVV10 relaxation of a slab in our DFT code, 6 runs (100 to 196 atoms): 504 to 5,386 s each on 16 vCPUs (AMD EPYC, Intel Xeon).", "r²SCAN+rVV10 single point of a slab in our DFT code, 3 runs (196 atoms): 786 to 1,094 s each on 60 vCPUs (AMD EPYC).", "r²SCAN+rVV10 relaxation of a slab in our DFT code (96 atoms): 43 s on 16 vCPUs (Intel Xeon).", "r²SCAN+rVV10 single point of a slab in our DFT code (96 atoms): 53 s on 16 vCPUs (AMD EPYC).", "r²SCAN+rVV10 single point of a slab in our DFT code, 3 runs (100 atoms): 750 to 1,062 s each on 16 vCPUs (AMD EPYC, Intel Xeon)."]}